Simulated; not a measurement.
{"formula": "LaVS3", "space_group": "Pnma", "property": "band gap", "method": {"name": "HSE06, without phonons or spin–orbit coupling", "program": "dft", "known_error": "In our tests on 44 magnetic insulators of 3d metals, HSE06 missed the measured gap, mostly an edge of absorption, by 0.7 eV on average, and was usually too wide."}, "notes": ["The least direct gap is taken within one spin.", "HSE06 can open a false gap in a magnetic chalcogenide, pnictide or intermetallic compound of V, Cr, Fe, Co or Ni that is really a metal, or make a real gap far too wide: in one of our tests three times the measured one.", "The remaining notes are on the crystal's structure and ground state.", "r²SCAN can choose the wrong magnetic order, or give one to a crystal that really has none."], "caution": "Some of these results are doubtful; see the notes after them.", "values": {"band_gap_eV": 0.99, "gap_type": "between opposite spins", "valence_top_at": "Γ", "conduction_bottom_at": "Γ", "least_direct_gap_eV": 1.02, "least_direct_gap_at": "Γ"}, "structure": {"cell": {"a": 7.829, "b": 3.833, "c": 13.278}, "sites": [["La", "4c", 0.0811, 0.25, 0.168], ["V", "4c", 0.361, 0.25, 0.9527], ["S", "4c", 0.2049, 0.25, 0.7912], ["S", "4c", 0.3298, 0.25, 0.5048], ["S", "4c", 0.4755, 0.25, 0.1126]], "relaxed_in": "r²SCAN", "starting_structure": "a calculated one from the Materials Project"}, "ground_state": {"method": "r²SCAN", "program": "dft", "energy_above_hull_meV_per_atom": 0, "band_gap_eV": 0.33, "magnetic_order": "ferromagnetic", "kind_of_order_is_decided_in_this_method": false}, "notes_on_the_results": {"notes": ["The valence top is in the majority spin, and the conduction bottom in the other.", "HSE06's state is the lower of two that were found with the d or f orbitals filled differently, by 7 meV per atom.", "The remaining notes are on the crystal's structure and ground state.", "The magnetic order is undecided, since the lowest states are too close to rank with confidence.", "The gap depends on the order: in r²SCAN and on the same k-points, another state, with opposed spins and no net moment, has a gap that is 0.15 eV wider."]}, "run_times": {"this_property": ["HSE06 single point with band energies (20 atoms, 24 k-points, bands at 7 k-points, spin-polarised): 1.9 min on 16 vCPUs (AMD EPYC).", "PBEsol+U single point, 6 runs (20 atoms, 8 k-points, spin-polarised): 15 to 25 s each on 4 vCPUs (AMD EPYC), summing to 1.9 min.", "PBEsol+U search for the lowest filling of the orbitals (20 atoms, 8 k-points, spin-polarised, light settings): 3.8 min on 4 vCPUs (AMD EPYC).", "HSE06 single point with band energies (20 atoms, 24 k-points, bands at 7 k-points, spin-polarised): 18 min on 16 vCPUs (AMD EPYC).", "Together these used 5.7 vCPU-hours."]}}